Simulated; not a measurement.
{"formula": "UIrPt4", "space_group": "F-43m", "property": "electric field gradients and quadrupole couplings", "method": {"name": "r²SCAN", "program": "dft", "known_error": "These runs use the DFT code's usual PAW data, as the ground state did."}, "notes": ["The gradients are for atoms at rest. Vzz is the tensor's principal value of largest size.", "Spin–orbit coupling is left out, which can move the gradients at and beside U, Ir and Pt. In our tests it moved some heavy elements' by next to nothing, and Bi's in Bi₂Se₃ by over half.", "We haven't compared a gradient at Pt with measurement, so the known error doesn't cover it.", "The gradients are those of the magnetic state, whose order, uneven filling of the orbitals or slight distortion can give a site a gradient or an asymmetry that the structure's symmetry forbids. Where it makes a site's atoms differ, the largest is given.", "The remaining notes are on the crystal's structure and ground state.", "A partly filled 5f shell has several states in r²SCAN, and a calculation can end in one that is up to 0.1 eV per atom above the lowest, with another gap and another ranking of the magnetic orders. In our tests, r²SCAN's volumes for metals with moments on uranium ran from 4% too small to 7% too large.", "DFT can miss strong correlation in the 5f bands of uranium, so the real states at the Fermi level may be quite different.", "The magnetic orders were compared without spin–orbit coupling, which is strong on Ir, and can change which is lowest.", "r²SCAN can give a metal moments that are too large, or that the real one lacks, and can choose the wrong order."], "caution": "The crystal's structure or ground state is in some doubt; see the notes after the results.", "structure": {"cell": {"a": 7.441}, "sites": [["U", "4a", 0, 0, 0], ["Ir", "4c", 0.25, 0.25, 0.25], ["Pt", "16e", 0.6245, 0.6245, 0.6245]], "relaxed_in": "r²SCAN", "starting_structure": "a calculated one from the Materials Project"}, "values": {"sites": {"U": {"Vzz_1e21_V_per_m2": 0.0}, "Ir": {"Vzz_1e21_V_per_m2": 0.0}, "Pt": {"Vzz_1e21_V_per_m2": -17.0, "asymmetry": 0.0, "Vzz_axis": "along ⟨111⟩"}}}, "ground_state": {"method": "r²SCAN", "program": "dft", "energy_above_hull_meV_per_atom": 207, "magnetic_order": "ferrimagnetic"}, "notes_on_the_results": {"notes": ["Among the atoms of Pt, Vzz lies along 4 different directions.", "By Löwdin's projections in the DFT code, Pt's d orbitals hold 8.84 electrons, and dxy + dx²−y² − (dxz + dyz)/2 − dz² is +0.11, with z along the axis of Vzz. These counts move charge from anions to cations, so they compare only between sites with like neighbours, and to about 0.03 electron. A positive imbalance makes Vzz more positive, but uneven p orbitals, which aren't counted, often outweigh it.", "The gradient at Pt is what is left of large parts that cancel.", "The remaining notes are on the crystal's structure and ground state.", "The ground state's moments on uranium are the spins alone, without the orbital moments that spin–orbit coupling brings. The real moments on uranium, and their order, may be quite different, and in many such metals they vanish."]}, "run_times": {"this_property": ["r²SCAN single point with electric field gradients (6 atoms, 16×16×16 k-mesh, spin-polarised): 3.3 min on 4 vCPUs (Intel Xeon).", "r²SCAN single point with electric field gradients on a coarser k-mesh as a check (6 atoms, 12×12×12 k-mesh, spin-polarised): 73 s on 4 vCPUs (Intel Xeon).", "r²SCAN single point (6 atoms, 1,024 k-points, spin-polarised): 63 s on 4 vCPUs (AMD EPYC).", "Together these used 22 vCPU-minutes."]}}